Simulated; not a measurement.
{"formula": "Ba6ZnRu2O12", "space_group": "C2/m", "property": "lattice thermal conductivity", "of": {"temperature_K": 300}, "method": {"name": "the phonons' Boltzmann equation with three-phonon, four-phonon and isotope scattering but none by spins, and wave-like tunnelling between branches, on forces from r²SCAN", "program": "The DFT code, phono3py 4.13 and FourPhonon 1.3, with our own scripts for the force constants", "known_error": "In our test of r²SCAN near 300 K on 44 crystals that are bonded in three dimensions, it lay typically 13% above single crystals' measured values and 50% above polycrystals', and one in ten was off by a factor of 2. None of those was a metal or a magnet, or held hydrogen."}, "notes": ["The crystal is taken as perfectly ordered, and any mixing of its elements on one kind of site, as in a solid solution, would usually lower the conductivity, and greatly if their masses differ widely.", "The conductivity is a mean over directions, for the perfect lattice as it is at 0 K, whether or not that survives to this temperature.", "The force constants were fitted to the forces in 70 randomly displaced supercells, with Born charges found by perturbation theory with PBEsol+U, on the crystal as relaxed in that, with a U of 3.5 eV on Ru.", "The forces are those of the antiferromagnetic state that was calculated, at 0 K. Heat that the spins carry is left out, and so is their scattering of phonons. That scattering would lower the lattice's part, above all where the spins are disordered. In our test at 300 K, MnF₂, MnO and MnTe, and NiO and Fe₂O₃ with a U, came out at 0.7 to 1.4 times their measured conductivities, but Cr₂O₃ at 3.4 times.", "The strongest bonds set the cubic forces' share, which says little of a loosely held atom.", "The carriers' medians are weighted by the heat that each mode carries, and that of the free path needn't be the product of the other two. These medians follow whichever modes still carry the heat, so more scattering can raise them.", "Branches are counted from the lowest at each wavevector.", "The phonons' mesh has 294 wavevectors, and a listed mode's share of the heat is that of all its equivalent wavevectors together. The modes nearest Γ also stand for the longer waves that the mesh misses, so their shares, and those of the lowest frequencies, depend on the mesh.", "Tunnelling between branches is in the conductivity, and is left out of the shares of the heat and of the medians.", "This cell is nearly made up of copies of a smaller one, whose branches it folds together, so tunnelling's share isn't settled. In our test, on structures that a learned potential relaxed and with its forces, practically pure MgO, Si and AlN in cells of 16 to 64 atoms got 11 to 25% less conductivity than in their own cells, and up to 22% of it counted as tunnelling, against under 1%.", "An element's sites are numbered in the order in which the structure lists them.", "The heat capacity and the diffusivity too are the vibrations' alone.", "Wavevectors q are in the reciprocal axes of the conventional cell.", "The remaining notes are on the crystal's structure and ground state.", "r²SCAN can choose the wrong magnetic order, or give one to a crystal that really has none."], "caution": "The crystal's structure or ground state is in some doubt; see the notes after the results.", "structure": {"cell": {"a": 17.32, "b": 5.772, "c": 7.17, "beta": 113.69}, "sites": [["Ba", "4i", 0.1146, 0, 0.7084], ["Ba", "4i", 0.2102, 0, 0.2874], ["Ba", "4i", 0.4523, 0, 0.7168], ["Zn", "2a", 0, 0, 0], ["Ru", "4i", 0.3319, 0, 0.0011], ["O", "4e", 0.25, 0.25, 0], ["O", "4i", 0.0513, 0, 0.3056], ["O", "4i", 0.2804, 0, 0.6978], ["O", "4i", 0.3807, 0, 0.304], ["O", "8j", 0.0904, 0.2678, 0.9992]], "relaxed_in": "r²SCAN", "starting_structure": "a guess, made by putting other elements into another crystal's structure, and relaxing or resizing it with learned potentials"}, "values": {"conductivity_W_per_m_K": 3.7, "conductivity_by_axis_W_per_m_K": {"a": 3.5, "b": 4.0, "c": 3.8}, "isotopically_pure_conductivity_W_per_m_K": 3.7, "conductivity_in_100_nm_grains_W_per_m_K": 2.5, "conductivity_by_axis_within_one_100_nm_grain_W_per_m_K": {"a": 2.5, "b": 2.9, "c": 2.3}, "frequency_below_which_heat_is_carried_in_100_nm_grains_cm-1": {"50%": 57, "90%": 213}, "percent_of_heat_by_the_lowest_three_branches_in_100_nm_grains": 66, "lattice_thermal_diffusivity_mm2_per_s": 1.7, "isochoric_heat_capacity_MJ_per_m3_K": 2.25, "heat_carriers": {"median_free_path_nm": 47, "median_speed_km_per_s": 2.5, "median_lifetime_ps": 13, "percent_of_heat_capacity_that_carries_half_the_heat": 0.58}, "frequency_below_which_heat_is_carried_cm-1": {"50%": 48, "90%": 132}, "percent_of_heat_by_frequency_cm-1": {"0 to 25": 15, "25 to 50": 36, "50 to 75": 27, "75 to 100": 6, "100 to 125": 5, "125 to 150": 3, "150 to 175": 1, "175 to 200": 0, "200 to 225": 1, "225 to 250": 1, "over 250": 5}, "percent_of_heat_by_branch": {"1": 26, "2": 25, "3": 26, "4": 2, "5": 1, "6": 1, "7 to 63": 19}, "modes_that_carry_the_most_heat": [{"branch": 3, "at": "q = (0, 1/7, 1/7)", "equivalent_wavevectors": 4, "frequency_cm-1": 54, "speed_km_per_s": 4.6, "lifetime_ps": 20, "percent_of_heat": 3.5}, {"branch": 1, "at": "q = (0, 0, 1/7)", "equivalent_wavevectors": 2, "frequency_cm-1": 18, "speed_km_per_s": 2.4, "lifetime_ps": 140, "percent_of_heat": 3.5}, {"branch": 3, "at": "q = (1/3, 0, −1/7)", "equivalent_wavevectors": 2, "frequency_cm-1": 38, "speed_km_per_s": 4.8, "lifetime_ps": 32, "percent_of_heat": 3.1}, {"branch": 2, "at": "q = (0, 0, 1/7)", "equivalent_wavevectors": 2, "frequency_cm-1": 18, "speed_km_per_s": 2.4, "lifetime_ps": 120, "percent_of_heat": 3.1}, {"branch": 3, "at": "q = (0, 0, 1/7)", "equivalent_wavevectors": 2, "frequency_cm-1": 38, "speed_km_per_s": 5.1, "lifetime_ps": 27, "percent_of_heat": 3.0}, {"branch": 3, "at": "q = (0, 1/7, 0)", "equivalent_wavevectors": 2, "frequency_cm-1": 41, "speed_km_per_s": 4.7, "lifetime_ps": 24, "percent_of_heat": 2.9}, {"branch": 3, "at": "q = (1/3, 0, 0)", "equivalent_wavevectors": 2, "frequency_cm-1": 35, "speed_km_per_s": 4.8, "lifetime_ps": 30, "percent_of_heat": 2.8}, {"branch": 1, "at": "q = (0, 1/7, 0)", "equivalent_wavevectors": 2, "frequency_cm-1": 21, "speed_km_per_s": 2.6, "lifetime_ps": 73, "percent_of_heat": 2.7}], "heat_capacity_weighted_anharmonic_linewidth_percent_of_frequency": 2.3, "cubic_forces_at_classical_thermal_displacements_percent_of_harmonic": 17, "four_phonon_percent_of_heat_carrying_phonons_scattering": 7, "tunnelling_percent_of_conductivity": null}, "ground_state": {"method": "r²SCAN", "program": "dft", "energy_above_hull_meV_per_atom": 0, "magnetic_order": "antiferromagnetic"}, "notes_on_the_results": {"notes": ["The conductivity would be 7% higher without four-phonon scattering, and unchanged in the relaxation-time approximation.", "Our own correction for the longest sound waves, which phono3py's mesh samples poorly, gives 16% of the conductivity.", "The grains' walls are taken to scatter every phonon. The conductivity in grains includes 0.33 W/(m K) of tunnelling, which was calculated again with the walls' scattering added to the modes' widths. The values by axis within one grain include tunnelling.", "Tunnelling isn't calculated again for the mean values without four-phonon scattering and with one isotope of each element, but is held at 0.33 W/(m K).", "By the fitted force constants, the lowest optical mode at Γ is 86 cm⁻¹, moving the atoms mostly along b, with 97% of its kinetic energy on Ba (80% on Ba3 and 14% on Ba2); and the lowest mode of the waves that double the cell, at the zone-boundary point q = (1, 0, 0), is 48 cm⁻¹, moving the atoms mostly along c, with 66% of its kinetic energy on Ba (40% on Ba2 and 18% on Ba1), 19% on Ru and 15% on O. A mode can be low because its atoms are heavy, so these shares needn't show which atom is held most loosely.", "A separate calculation of its harmonic spectrum, by frozen waves, found no imaginary mode at its own wavevectors.", "The remaining notes are on the crystal's structure and ground state.", "Without a U, the gap in r²SCAN of a compound with moments on an open d shell can be several times too narrow.", "The ground state leaves out spin–orbit coupling, which is strong on Ru, and can change or remove the moments, and with them the order and any gap."]}, "run_times": {"this_property": ["Drawing of randomly displaced supercells: 3 s on 4 vCPUs (AMD EPYC).", "r²SCAN single point, 74 runs (spin-polarised): from 16 s (63 atoms, 2×2×2 k-mesh) to 1.7 min (105 atoms, 12 k-points) on 16 vCPUs (AMD EPYC), summing to 49 min.", "PBEsol+U single point (21 atoms, 32 k-points, spin-polarised): 30 s on 4 vCPUs (AMD EPYC).", "PBEsol+U single point (21 atoms, 128 k-points, spin-polarised): 17 s on 16 vCPUs (AMD EPYC).", "PBEsol+U relaxation (21 atoms, 32 k-points, spin-polarised, 7 steps): 23 s on 16 vCPUs (AMD EPYC).", "PBEsol+U single point with band energies, 2 runs (21 atoms, 128 k-points, spin-polarised): 25 s (bands at 32 k-points) and 43 s (bands at 66 k-points) on 16 vCPUs (AMD EPYC).", "PBEsol+U DFPT permittivity and Born charges with their ground state (21 atoms, 72 k-points, further k-points of its own for the field's response, spin-polarised): 2.2 min on 16 vCPUs (AMD EPYC).", "phono3py and FourPhonon, phonon Boltzmann transport with three-phonon scattering and randomly sampled four-phonon processes, after a fit of force constants to given forces (21 atoms, 294 three-phonon q-points): 6.5 min on 16 vCPUs (AMD EPYC).", "Together these used 16 vCPU-hours."]}}